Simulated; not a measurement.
{"formula": "YAg(SO4)2", "space_group": "P2_1/m", "property": "dielectric response", "method": {"name": "r²SCAN perturbation theory, at 0 K", "program": "dft", "known_error": "In our tests against measurements, in r²SCAN, electronic permittivities under 5, in transition metals' compounds, were typically 10% off (4 crystals), and static ones under 20 were 4% off (85, mostly measured at room temperature)."}, "notes": ["The indices and the reflectance, at normal incidence, hold well below the gap and above the vibrations, and the polarisability is by Clausius and Mossotti's relation. A single permittivity is a mean over directions, and the single index and the reflectance follow from the mean electronic permittivity. The principal indices are listed lowest first, and the birefringence is their spread.", "Tensors have x along a and y in the plane of a and b, and a Born tensor is that of the atom at its site's listed position, with a row for each direction of the field. An element's sites are numbered in the structure's order.", "The listed frequencies are harmonic, at Γ and transverse, with each degenerate set given once. Stability away from Γ wasn't calculated.", "The remaining notes are on the crystal's structure and ground state.", "r²SCAN puts Cu's and Ag's filled d levels too high, so such a compound's gap is typically 0.8 to 1.5 eV too narrow, and can close."], "structure": {"cell": {"a": 4.712, "b": 6.862, "c": 9.926, "beta": 95.3}, "sites": [["Ag", "2e", 0.1595, 0.25, 0.36], ["Y", "2e", 0.1576, 0.25, 0.8305], ["S", "2e", 0.631, 0.25, 0.0721], ["S", "2e", 0.6834, 0.25, 0.6061], ["O", "2e", 0.3157, 0.25, 0.0612], ["O", "2e", 0.3839, 0.25, 0.6395], ["O", "2e", 0.6911, 0.25, 0.4602], ["O", "2e", 0.7108, 0.25, 0.9291], ["O", "4f", 0.1623, 0.5803, 0.3263], ["O", "4f", 0.2547, 0.5759, 0.8562]], "relaxed_in": "r²SCAN", "starting_structure": "a guess, made by putting other elements into another crystal's structure, and relaxing or resizing it with learned potentials"}, "values": {"static_permittivity": 7.91, "electronic_permittivity": 2.85, "ionic_permittivity": 5.06, "refractive_index": 1.69, "principal_refractive_indices": [1.66, 1.691, 1.717], "birefringence": 0.057, "reflectance_below_the_gap": 0.066, "electronic_polarisability_Å3_per_formula_unit": 14.6, "static_permittivity_tensor": [[8.51, 0, 0.3], [0, 6.61, 0], [0.3, 0, 8.61]], "electronic_permittivity_tensor": [[2.83, 0, 0.09], [0, 2.86, 0], [0.09, 0, 2.87]], "born_charges_e": [{"site": "Ag", "mean": 1.39, "tensor": [[1.34, 0, 0.08], [0, 1.56, 0], [0.07, 0, 1.27]]}, {"site": "Y", "mean": 3.97, "tensor": [[3.99, 0, 0.27], [0, 3.84, 0], [0.29, 0, 4.07]]}, {"site": "S1", "mean": 3.87, "tensor": [[3.56, 0, 0.02], [0, 4.24, 0], [0.48, 0, 3.81]]}, {"site": "S2", "mean": 3.63, "tensor": [[3.91, 0, 0.26], [0, 3.2, 0], [-0.08, 0, 3.79]]}, {"site": "O1", "mean": -1.53, "tensor": [[-2.12, 0, -0.32], [0, -0.97, 0], [-0.42, 0, -1.51]]}, {"site": "O2", "mean": -1.7, "tensor": [[-2.63, 0, 0.82], [0, -0.8, 0], [0.62, 0, -1.66]]}, {"site": "O3", "mean": -1.39, "tensor": [[-1.29, 0, 0.04], [0, -0.78, 0], [0.16, 0, -2.12]]}, {"site": "O4", "mean": -1.65, "tensor": [[-1.8, 0, 0.53], [0, -0.95, 0], [0.54, 0, -2.2]]}, {"site": "O5", "mean": -1.59, "tensor": [[-1.41, -0.28, -0.58], [-0.34, -1.95, -0.3], [-0.46, -0.13, -1.42]]}, {"site": "O6", "mean": -1.7, "tensor": [[-1.08, -0.4, -0.27], [-0.52, -2.72, -0.65], [-0.37, -0.69, -1.31]]}], "infrared_active_frequencies_cm-1": [53, 68, 71, 107, 123, 126, 156, 160, 174, 196, 210, 233, 242, 281, 298, 398, 422, 483, 513, 579, 580, 590, 593, 652, 670, 985, 1008, 1030, 1075, 1090, 1143, 1173, 1262], "permittivity_that_each_adds": [0.85, 0.7, 0.08, 0.1, 0.07, 0.17, 0.11, 0.42, 0.05, 0.03, 0.75, 0.44, 0.09, 0.39, 0.09, 0.0, 0.0, 0.01, 0.01, 0.03, 0.03, 0.01, 0.02, 0.06, 0.04, 0.01, 0.02, 0.11, 0.06, 0.09, 0.09, 0.11, 0.01], "other_optical_frequencies_cm-1": [35, 51, 55, 71, 77, 113, 114, 124, 141, 143, 154, 157, 160, 217, 233, 247, 296, 298, 399, 404, 465, 505, 582, 594, 595, 612, 654, 680, 986, 1003, 1037, 1057, 1086, 1129, 1161, 1199], "highest_polar_longitudinal_frequency_cm-1": 1280}, "ground_state": {"method": "r²SCAN", "program": "dft", "energy_above_hull_meV_per_atom": 0, "magnetic_order": "none"}, "notes_on_the_results": {"notes": ["Of the 5.06 that the ions add to the mean permittivity, 0.85 comes from the vibration at 53 cm⁻¹ (kinetic energy 70% Ag and 16% O), 0.75 from that at 210 cm⁻¹ (55% O, 33% Y and 11% S) and 0.70 from that at 68 cm⁻¹ (71% Ag and 15% O). The polar vibrations' mean frequency, weighted by what each adds and taken over inverse squares, is 96 cm⁻¹.", "The lowest optical vibration's kinetic energy is 82% Ag, and the highest one's 55% O and 45% S.", "The structure's symmetry forbids piezoelectricity."]}, "run_times": {"this_property": ["r²SCAN DFPT Γ-point phonons, permittivity and Born charges with their ground state (24 atoms, 30 k-points, further k-points of its own for the field's response): 73 s on 16 vCPUs (Intel Xeon)."]}}